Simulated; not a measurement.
{"formula": "Ni2In", "space_group": "P6_3/mmc", "property": "lattice thermal conductivity", "of": {"temperature_K": 300}, "method": {"name": "harmonic phonons by finite displacements in r²SCAN", "program": "Our DFT code for the forces and phonopy 4.13 for the interpolation, with our own scripts for the force constants and sums", "known_error": "In our tests of r²SCAN, 11 of 136 crystals with a measured structure had an imaginary mode, and in 7 crystals whose lowest mode was at 20i to 73i cm⁻¹, VASP's lay within 9 cm⁻¹ of it."}, "notes": ["The electrons are smeared by 0.15 eV, which weakens any anomaly that comes from the Fermi surface.", "In a metal an imaginary mode can depend on the functional: in our test on a compound without moments, one of about 70i cm⁻¹ in r²SCAN was a real 75 in PBEsol.", "The k-points can move a metal's low modes far: in our tests a denser mesh raised one by half in one metal, and made a large imaginary one real in another.", "The remaining notes are on the crystal's structure and ground state.", "A real form can lie above another if it is made at high pressure or temperature. DFT can also misrank two forms, as r²SCAN puts rutile above anatase, and hcp Co above bcc."], "caution": "Some of these results are doubtful; see the notes after them.", "values": {"conductivity_W_per_m_K": null}, "structure": {"cell": {"a": 4.263, "c": 5.187}, "sites": [["Ni", "2a", 0, 0, 0], ["Ni", "2c", "1/3", "2/3", 0.25], ["In", "2d", "1/3", "2/3", 0.75]], "relaxed_in": "r²SCAN", "starting_structure": "a measured one from the Crystallography Open Database"}, "ground_state": {"method": "r²SCAN", "program": "our DFT code", "energy_above_hull_meV_per_atom": 138, "magnetic_order": "none"}, "notes_on_the_results": {"notes": ["No conductivity was calculated, since the Boltzmann equation needs every phonon to be real.", "The imaginary modes weren't calculated again with more k-points, although too few can make one where the bands are steep.", "There are imaginary modes at 2 of the 4 wavevectors that were calculated. The lowest calculated mode is 73i cm⁻¹ at Γ. It has 55% of its kinetic energy on In and 45% on Ni, and moves the atoms mostly along c. Ni moves furthest. So the crystal, as calculated, would distort at 0 K, unless zero-point motion prevents it. Heat can make such a structure stable, which harmonic phonons can't show.", "The remaining notes are on the crystal's structure and ground state.", "Another structure of this formula, one from OQMD in space group Cm, lies 65 meV per atom below the crystal."]}, "run_times": {"this_property": ["Our DFT code, r²SCAN single point (6 atoms, 1,440 k-points): 13 s on 4 vCPUs (AMD EPYC).", "Our DFT code, r²SCAN single point, 15 runs: from 20 s (6 atoms, 1,440 k-points) to 61 s (12 atoms, 720 k-points) on 16 vCPUs (AMD EPYC), summing to 9.5 min.", "phonopy, phonon spectrum and thermal properties from given force constants (6 atoms): 2 s on 4 vCPUs (AMD EPYC).", "phonopy, phonon density of states from given force constants (6 atoms): 1 s on 4 vCPUs (AMD EPYC).", "Together these used 2.6 vCPU-hours."]}}